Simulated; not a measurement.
{"formula": "CoPt5", "space_group": "P4/mmm", "property": "phonon-limited electrical resistivity", "method": {"name": "Harmonic phonons and their coupling to each spin's electrons by linear response in PBEsol, without spin–orbit coupling, and then the Boltzmann equation with the spins held in the ground state's order, whose result our own script scales to the converged plasma energies", "program": "dft", "known_error": "It leaves out magnons and disorder of the spins, and in our tests it gave 0.24 to 0.79 times the measured resistivities of seven magnets that are ordered at 300 K, and Fe's current a polarisation of 21%, against 77% measured in a film (arXiv:2412.20531)."}, "notes": ["Its metals are perfectly ordered here, and a real alloy of them may not be. The resistivity is the ordered model's. Scattering by disorder is left out, and can far outweigh the phonons', so the disordered alloy's may be many times higher.", "The mesh of phonons stands for a supercell 12 Å wide.", "The resistivity that is given without an axis is the inverse of the conductivity's mean over directions, any mean free path is a mean too, and each plasma energy a root mean square.", "Magnons and disorder of the spins are left out. They add to the resistivity and mix the two spins' currents, the more so the nearer the ordering temperature is, which isn't calculated here. Spin–orbit coupling, which mixes the spins, is left out too, and may matter with Pt.", "A magnet's phonons are interpolated plainly, with no correction from the mesh for the Fermi surface, which can put λ a fifth or more off.", "These numbers are for spins that are held in order, which can itself make directions differ. If the real crystal orders only below 300 K, or not at all, then at 300 K its current isn't polarised, and any disordered moments may scatter more than the phonons do.", "It's in PBEsol since we don't run r²SCAN's linear response on magnets.", "The remaining notes are on the crystal's structure and ground state.", "r²SCAN puts the magnetic metals Cr, Fe and Co too low in energy beside many of their compounds, so one that has been made can seem unstable, most of all where that element is among its competing phases.", "r²SCAN can give a metal moments that are too large, or that the real one lacks, and can choose the wrong order."], "caution": "Some of these results are doubtful; see the notes after them.", "structure": {"cell": {"a": 2.737, "c": 11.753}, "sites": [["Co", "1a", 0, 0, 0], ["Pt", "1d", 0.5, 0.5, 0.5], ["Pt", "2g", 0, 0, 0.3277], ["Pt", "2h", 0.5, 0.5, 0.1516]], "relaxed_in": "r²SCAN", "starting_structure": "a calculated one from the Alexandria database"}, "values": {"resistivity_300K_microohm_cm": 12, "resistivity_by_axis_300K_microohm_cm": {"a": 11, "c": 16}, "current_weighted_mean_free_path_300K_nm": 6.8, "currents_spin_polarisation_towards_the_majority_percent": 27, "largest_size_of_that_polarisation_along_any_direction_percent": 53, "carriers_by_spin": {"majority": {"plasma_energy_eV": 5.0, "states_at_fermi_level_per_eV_per_atom": 0.75, "electron_phonon_coupling_lambda": 0.41, "transport_electron_phonon_coupling": 0.45}, "minority": {"plasma_energy_eV": 4.6, "states_at_fermi_level_per_eV_per_atom": 0.74, "electron_phonon_coupling_lambda": 0.62, "transport_electron_phonon_coupling": 0.65}}}, "ground_state": {"method": "r²SCAN", "program": "dft", "energy_above_hull_meV_per_atom": 34, "magnetic_order": "ferromagnetic"}, "notes_on_the_results": {"notes": ["The values aren't for the structure given, but for the one to which it relaxes again in PBEsol, where its volume is 2.2% smaller. The moments within its atoms' spheres are 26% below the ground state's, and its net moment is 2.87 μB per formula unit, against the ground state's 3.80.", "The current is shared between the spins by Ziman's formula, as if only phonons scattered, and no collision flipped a spin. Its polarisation is then +27% in the mean over directions, and runs from +19% to +53% with the direction.", "Any mean free path isn't scaled to the converged plasma energies, and its convergence wasn't checked. With an eighth of the points on the mesh for the Fermi surface, the resistivity differs by up to 4%. For any spin that carries much of the current, the full mesh's density of states is within 3% of the converged one. The phonons' own mesh wasn't refined. The phonons were calculated directly at none of the wavevectors that would double the primitive cell, so an instability there could be missed."]}, "run_times": {"this_property": ["PBEsol single point, 2 runs (6 atoms, spin-polarised): 5 s (98 k-points) and 15 s (972 k-points) on 4 vCPUs (Intel Xeon).", "PBEsol relaxation (6 atoms, 400 k-points, spin-polarised, 6 steps): 14 s on 4 vCPUs (Intel Xeon).", "PBEsol DFPT electron–phonon coupling with its ground state and Boltzmann resistivity (6 atoms, 675 k-points, 25-point q-mesh, 12,800-point fine k- and q-mesh, spin-polarised): 40 min on 60 vCPUs (Intel Xeon).", "Together these used 40 vCPU-hours."]}}